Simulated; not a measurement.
{"property": "XPS core-level shifts at a defect", "host": "crystalline InGaZnO₄, with Ga and Zn ordered in rows", "formula": "InGaZnO4", "space_group": "P2/m", "defect": "Al on a site of Ga", "symbol": "Al_Ga(0)", "charge": 0, "series": ["Core-level shifts of the host's atoms around a guest on a site of Ga in crystalline InGaZnO₄, with Ga and Zn ordered in rows"], "method": "Every value is calculated by DFT, and not measured, in the plane-wave PAW program VASP 6.6.1. The cell has 168 sites, on a lattice from r²SCAN in our DFT code, with one mean-value k-point, a cutoff of 410 eV, a finer grid for the density than usual and the PAW files Al_GW, Ga_d_GW, In_d, O and Zn. The start is the lowest state of this charge in an earlier search of many sites, shapes and spins, in r²SCAN and HSE06. Its relaxation is in the meta-GGA r²SCAN, as a closed shell. That state's bonds, charges and core levels are used to choose at most three atoms, within 5.5 Å of the defect. On that structure, r²SCAN, the screened hybrid HSE06 and the GGA PBEsol give each one's binding energy as the difference of two total energies (ΔSCF), without and with a whole core hole. Its electron leaves the cell, the valence electrons relax, and the atoms and the other core electrons are held. The hole has no spin, and there is no spin–orbit coupling. Such an energy holds a constant of the PAW file, so only its shift is given, from a reference in the same supercell. Our own code aligns each cell with the perfect one by its far atoms' core levels, and takes out the potential of a charged defect's images, as Kumagai and Oba's point charges (Phys. Rev. B 89, 195205) in the crystal's calculated static permittivity. Bader charges are from critic2, with the smooth valence density summed in the whole density's basins, so they can differ from all-electron ones. The warm-ups start from neutral atoms' density, which in a charged cell draws a harmless warning from VASP's mixer (BRMIX).", "definitions": "A positive shift is to a higher binding energy. It's that between two peaks of one sample, with one Fermi level, in the limit of few defects. A defect that moves the Fermi level also moves all the peaks together, which isn't counted. A charged defect's own potential is counted, with no screening by free carriers or by a nearby defect of the other sign. The initial-state part is from the Kohn–Sham core level in the ground state, and the screening part is the rest, which is negative where the electrons screen the hole better than at the reference. The final state is the one that an SCF with a closed shell reached, and there are no satellites, widths or intensities. Few atoms lie beside a dilute defect, so a shift doesn't show that its peak could be seen. A small v is a vacancy.", "lab_check": "This method missed its lab check, whose mark was a mean miss of 25%. On 36 shifts of a host's atom with one or two known bonds changed, r²SCAN's mean miss was 0.63 eV, or 56% of the measured shifts' mean size (59% in HSE06 and 52% in PBEsol). Of the 34 that were measured at 0.3 eV or more, it gave 33 the right sign and 1 almost no shift, but it gave the smaller shift of Si–H in silicon the wrong sign. All are lines of O, C, Si, Ge or As, so no metal's line was checked, and none was measured at a lone defect in a bulk crystal. They are of the same bond at a surface, at an interface or in a film, where its strain, screening and charge differ. Our shift was too large in 13 of the 14 where our defect was charged (mostly O–H), and too small in 15 of the 22 where it was neutral. On 6 shifts between two forms of a guest, mostly in heavily doped or implanted samples, r²SCAN's mean miss was 2.55 eV (89%), with every sign right. Most of that miss is from two shifts in SiO₂ between forms of opposite charge, which it made about 2.5 times too large.", "known_error": "In our tests in r²SCAN, a cell about twice as large moved 35 shifts at 16 charged defects by a mean 0.02 eV (1.5% of their mean size) and at most 0.08, and 12 shifts at 6 neutral ones by a mean 0.04 eV (6%) and at most 0.15, at a deep defect in silicon. A cutoff of 600 eV with harder PAW files for the light elements moved 20 shifts by a mean 0.01 eV (0.7%). Like atoms' core levels in the perfect cells differ by up to 0.04 eV, and mostly by under 0.01, so a shift of under 0.1 eV means little. Searching 61 defects again, with three times the random moves, found a lower state at 7 of their 183 stable charges (4%).", "notes": ["Al's own line isn't given, as this defect is the reference for Al's other forms in this crystal."], "lines": [{"line": "O 1s", "atom": "O2", "which": "the O whose bonds the defect changes most, or one of several such, which is on or near a site of its own, 1.8 Å from the nearest part of the defect", "neighbours_in_r²SCAN": "1 Al at 1.80 Å, 2 Zn at 1.98 Å and 1 Ga at 2.18 Å", "Bader_charge_in_r²SCAN_e": -1.44, "against": "the line of O on the same kind of site in the perfect crystal", "shift_eV": {"r²SCAN": -0.08, "HSE06": -0.09, "PBEsol": -0.09}, "shift_from_the_mean_line_of_all_its_sites_eV": {"r²SCAN": 0.0, "HSE06": -0.03, "PBEsol": 0.0}, "agreement_between_methods": "The three methods agree that it's within 0.1 eV of zero. They span 0.01 eV.", "parts_in_r²SCAN_eV": {"initial_state": -0.28, "screening": 0.2}, "alignment_and_images_included_in_r²SCAN_eV": -0.01, "reference_sites_in_r²SCAN": [{"is_this_atom's": true, "share": 0.25, "neighbours": "2 Ga at 1.88 to 2.15 Å and 2 Zn at 1.97 to 1.98 Å", "Bader_charge_e": -1.3, "shift_from_the_mean_eV": 0.07}, {"share": 0.25, "neighbours": "2 Ga at 1.89 to 1.90 Å and 2 Zn at 1.99 to 2.34 Å", "Bader_charge_e": -1.3, "shift_from_the_mean_eV": 0.27}, {"share": 0.25, "neighbours": "1 Zn at 1.98 Å and 3 In at 2.15 to 2.17 Å", "Bader_charge_e": -1.28, "shift_from_the_mean_eV": -0.24}, {"share": 0.25, "neighbours": "1 Ga at 1.94 Å and 3 In at 2.21 to 2.23 Å", "Bader_charge_e": -1.3, "shift_from_the_mean_eV": -0.1}]}, {"line": "Zn 2p", "atom": "Zn8", "which": "of the Zn at and around the defect, the one with the largest initial-state shift, which is on or near a site of its own, 3.2 Å from the nearest part of the defect", "neighbours_in_r²SCAN": "5 O at 1.97 to 2.38 Å", "Bader_charge_in_r²SCAN_e": 1.33, "against": "the line of Zn in the perfect crystal", "shift_eV": {"r²SCAN": 0.05, "HSE06": 0.05, "PBEsol": 0.04}, "agreement_between_methods": "The three methods agree that it's within 0.1 eV of zero. They span 0.01 eV.", "parts_in_r²SCAN_eV": {"initial_state": 0.05, "screening": 0.0}, "alignment_and_images_included_in_r²SCAN_eV": -0.01, "reference_sites_in_r²SCAN": [{"neighbours": "5 O at 1.97 to 2.34 Å", "Bader_charge_e": 1.33}]}], "structure_in_r²SCAN": {"shape": "One Al lies on a 5-fold site of Ga, with 5 O at 1.80 to 2.08 Å.", "largest_force_eV_per_Å": 0.02, "triplet_above_the_closed_shell_at_this_structure_and_k_point_eV": 2.61, "nearest_and_most_shifted_atoms": {"columns": "atom, x, y and z (Å from the defect's middle), Bader charge (e), and initial-state shift (eV; Ga 2p, In 3d, O 1s and Zn 2p) from its own site in the perfect crystal, or for one of the defect's own atoms from its reference", "rows": ["Al1 0.000 0.000 0.000 +2.50 –", "O2 1.546 0.892 -0.251 -1.44 -0.28", "O3 0.038 -1.815 -0.161 -1.43 -0.23", "O4 -1.553 0.942 -0.164 -1.43 -0.23", "O5 -0.004 -0.002 1.884 -1.41 -0.23", "O6 0.010 0.007 -2.078 -1.36 +0.01", "Ga7 1.607 0.928 -2.435 +1.92 +0.04", "Zn8 -1.679 0.918 -2.537 +1.33 +0.05", "Zn9 -0.048 -1.910 -2.540 +1.33 +0.05", "Ga10 1.634 -2.838 0.004 +1.93 +0.01", "Ga11 -1.643 2.834 0.005 +1.93 +0.01", "Zn12 1.655 2.839 0.093 +1.33 +0.00", "Zn13 3.290 0.016 0.093 +1.33 +0.00", "Zn14 -1.660 -2.852 0.062 +1.33 +0.03", "Zn15 -3.305 -0.006 0.059 +1.33 +0.03", "In16 -1.650 0.941 3.042 +1.94 +0.00", "O17 1.648 -2.835 -2.134 -1.30 +0.05", "O18 3.226 -0.026 -2.223 -1.30 +0.05"]}, "primitive_cell_Å": ["6.6346 0.0248 0.0275", "-1.6479 2.8543 0.0000", "1.6985 0.9806 8.6074"], "supercell_matrix": [[-2, -3, 1], [0, 3, -1], [-1, -3, -1]], "nearest_image_Å": 13.2}, "run_times": ["r²SCAN relaxation in VASP, with core levels and a triplet's single point (168 atoms): 3,347 s on 16 vCPUs (AMD EPYC).", "r²SCAN relaxation of the perfect cell in VASP, with core levels (168 atoms): 1,183 s on 16 vCPUs (AMD EPYC).", "r²SCAN single point in VASP, and its Bader charges in critic2, 2 runs (168 atoms): 760 to 781 s each on 16 vCPUs (AMD EPYC).", "r²SCAN single points without a core hole and with each, in VASP, from a semilocal warm-up, 3 runs (168 atoms): 1,094 to 2,516 s each on 16 vCPUs (AMD EPYC).", "HSE06 single point without a core hole, in VASP, from a semilocal warm-up, 2 runs (168 atoms): 3,777 to 4,202 s each on 16 vCPUs (AMD EPYC).", "HSE06 single point with a core hole, in VASP, from a semilocal warm-up, 7 runs (168 atoms): 2,666 to 3,711 s each on 16 vCPUs (AMD EPYC, Intel Xeon).", "PBEsol single points without a core hole and with each, in VASP, from a semilocal warm-up, 3 runs (168 atoms): 739 to 3,202 s each on 16 vCPUs (AMD EPYC).", "PBEsol single point without a core hole, in VASP, from a semilocal warm-up (168 atoms): 293 s on 16 vCPUs (AMD EPYC)."]}